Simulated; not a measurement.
{"material": "amorphous Ga₂Zn₂O₅ on monolayer MoS₂", "family": "amorphous insulators on monolayer channels", "design": {"channel": "MoS2", "host": "Ga", "guest": "Zn", "share": 0.5, "nitrogen": 0}, "what": "one periodic stack of amorphous Ga₂Zn₂O₅ and monolayer MoS₂, with two interfaces", "formula": "Ga32Mo12Zn32H8O84S24", "method": "A stack is periodic, with one perfect trigonal prismatic sheet of 12 formula units between the two faces of a film of the insulator. The film was melted and quenched alone by the learned potential PET-MAD, with every mass set to 25 u, and four hydrogens on each face, which extra anions balance (two H₂O in an oxide). Restraints kept it within 21 Å, the anions apart, and each hydrogen on an anion near its face. That potential, with D3's dispersion, laid the sheet on the film and set the stack's height. Then r²SCAN+rVV10 relaxed its atoms for up to about eight steps at Γ, and r²SCAN at one other k-point lined up the sheet and the film's middle by the potentials at their atoms. The insulator's edges are medians over 6 cells of the glass alone, which PET-MAD quenched and r²SCAN relaxed. They are from PBE0 with 1/ε∞ of exact exchange, in one snapshot of PET-MAD's zero-point and 300 K vibrations. The sheet is cut from the 2H crystal, as r²SCAN+rVV10 relaxes that. Its edges are the free sheet's in HSE06, each moved as spin–orbit coupling moves r²SCAN's. The code is our DFT code, but for the crystal, the spin–orbit shifts and the glass's ε∞, which are VASP's.", "check_against_measurements": {"summary": "This method failed its check, against 20 barriers for holes by photoemission on MoS₂ and WS₂ of one or more layers. A change of insulator was 1.31 eV off (root mean square), where 0.5 was allowed and predicting no change gives 1.28. The values were 1.0 eV off, and the worst, one each of TiO₂ and ZnO, 2.5 eV. Three changes of channel on silica were 0.95 eV off, against 0.57. Six conduction edges by internal photoemission were from 0.4 eV too low to 1.4 eV too high. These figures are from before hydrogen was tethered to the anions in the melt. The channel's gap, which the barrier for electrons subtracts, is unchecked, as are the density, the permittivity and the bonds.", "properties": {}}, "caveats": ["The barriers rest on the dipoles of the film's faces, which the potential and the assumed amount of hydrogen set, and the standard errors leave that out. The potential feels no long-range field, and nothing keeps a film unpolarised. So a stack's barriers are for the film's middle, between faces whose own can differ by 2 eV. An insulator that is grown on a sheet may meet it quite differently, and its screening of the sheet's gap isn't included.", "A stack has a gap if r²SCAN gives it over 0.3 eV at its one k-point. The others are averaged in, and the mean is unsound if they are the majority.", "By our own rule, a cell is partly crystallised if its cations' strongest Bragg peak is over half a perfect crystal's. Glassy ones have 0.15 to 0.4 of it, and some lie between.", "The hybrid's gaps of these glasses can miss those of real films by about 2 eV either way. Silica's is 9.9 eV against a measured 8.9 (Afanas'ev and Stesmans, 2000).", "The quick quench leaves defects in some films, such as molecules of water, or silicon with under four anions."], "against_photoemission": "This very pair wasn't compared. In the check's ZnO on multilayer MoS₂, the barrier for holes is 2.50 eV below one group's measured value. This design may miss by another amount.", "this_stack": {"electron_barrier_ev": 1.025, "hole_barrier_ev": 0.746, "r2scan_gap_at_one_k_point_ev": 1.472}, "mean_of_all_stacks": {"electron_barrier_ev": 0.514, "hole_barrier_ev": 1.256, "percent_with_a_gap": 100.0}, "partly_crystallised": false, "strongest_bragg_peak_of_the_cations": 0.183, "closest_pair_across_without_hydrogen": {"atoms": "S–Zn", "angstrom": 2.47}, "hydrogens_on_no_anion": 0, "oxygens_with_two_or_more_hydrogens": 0, "quench_ps": 15.3, "structure_from_learned_potential": {"lattice_angstrom": [[11.0, 0.0, 0.0], [-5.5, 9.526, 0.0], [0.0, 0.0, 26.034]], "sites_fractional": [["Mo", 0.2071, 0.694, 0.0605], ["S", 0.8708, 0.3609, 0.0015], ["S", 0.8705, 0.3597, 0.1214], ["Mo", 0.3723, 0.0281, 0.0599], ["S", 0.0384, 0.6943, 0.003], ["S", 0.0407, 0.6934, 0.1208], ["Mo", 0.2069, 0.1958, 0.0607], ["S", 0.8718, 0.8606, 0.0017], ["S", 0.8719, 0.8612, 0.1216], ["Mo", 0.3724, 0.5275, 0.0602], ["S", 0.0365, 0.1932, 0.0023], ["S", 0.0388, 0.1956, 0.1201], ["Mo", 0.5386, 0.8608, 0.0607], ["S", 0.2047, 0.5266, 0.0004], ["S", 0.2072, 0.5283, 0.1202], ["Mo", 0.5382, 0.3605, 0.0606], ["S", 0.2039, 0.0272, 0.0009], ["S", 0.2074, 0.0304, 0.1194], ["Mo", 0.7054, 0.6941, 0.0616], ["S", 0.3724, 0.3615, 0.0004], ["S", 0.3738, 0.3632, 0.12], ["Mo", 0.8702, 0.0256, 0.0615], ["S", 0.5393, 0.6942, 0.0012], ["S", 0.5372, 0.6936, 0.1209], ["Mo", 0.7044, 0.1936, 0.0611], ["S", 0.3723, 0.8606, 0.0003], ["S", 0.3713, 0.8618, 0.1198], ["Mo", 0.8705, 0.5257, 0.0619], ["S", 0.5394, 0.1945, 0.0007], ["S", 0.5371, 0.1938, 0.1203], ["Mo", 0.0384, 0.8622, 0.0616], ["S", 0.7061, 0.5273, 0.0022], ["S", 0.7036, 0.5264, 0.1213], ["Mo", 0.0377, 0.3619, 0.061], ["S", 0.7059, 0.0277, 0.0013], ["S", 0.705, 0.0274, 0.1206], ["Ga", 0.7567, 0.5115, 0.2815], ["O", 0.2404, 0.7992, 0.5302], ["O", 0.9222, 0.0748, 0.7046], ["O", 0.1891, 0.5696, 0.5894], ["Zn", 0.0041, 0.8105, 0.2734], ["O", 0.6865, 0.3886, 0.6203], ["O", 0.3845, 0.1152, 0.2904], ["O", 0.0491, 0.9093, 0.7067], ["Zn", 0.3935, 0.2873, 0.7919], ["O", 0.5973, 0.4963, 0.5349], ["Ga", 0.9362, 0.8857, 0.5524], ["Ga", 0.6716, 0.9858, 0.5767], ["Ga", 0.0904, 0.181, 0.7415], ["O", 0.8343, 0.0578, 0.4489], ["O", 0.0965, 0.9502, 0.5926], ["Ga", 0.9622, 0.2354, 0.4199], ["O", 0.6649, 0.0186, 0.7779], ["O", 0.8039, 0.3909, 0.3111], ["O", 0.21, 0.5965, 0.8514], ["Ga", 0.2881, 0.3273, 0.3788], ["O", 0.6426, 0.0505, 0.322], ["Zn", 0.9407, 0.5139, 0.4508], ["O", 0.1591, 0.553, 0.3321], ["Ga", 0.1718, 0.7102, 0.3608], ["O", 0.5331, 0.2043, 0.5041], ["Zn", 0.5542, 0.3126, 0.5638], ["O", 0.8051, 0.5758, 0.4322], ["Ga", 0.5607, 0.5873, 0.8458], ["O", 0.0432, 0.0341, 0.5066], ["Zn", 0.3868, 0.3982, 0.258], ["Ga", 0.7857, 0.5675, 0.6459], ["O", 0.8232, 0.2684, 0.7137], ["O", 0.5418, 0.987, 0.2248], ["O", 0.9118, 0.8743, 0.4009], ["O", 0.6072, 0.8172, 0.3752], ["O", 0.5657, 0.114, 0.4037], ["O", 0.7257, 0.7001, 0.6522], ["O", 0.5536, 0.0874, 0.6838], ["Zn", 0.6063, 0.5637, 0.7236], ["Ga", 0.3986, 0.9104, 0.7049], ["Ga", 0.1089, 0.8607, 0.65], ["O", 0.4504, 0.3423, 0.7194], ["O", 0.1753, 0.2881, 0.6824], ["Zn", 0.2361, 0.3881, 0.4753], ["Ga", 0.7248, 0.6153, 0.4885], ["O", 0.2435, 0.2766, 0.3126], ["Zn", 0.0546, 0.0896, 0.8496], ["O", 0.5311, 0.7377, 0.8292], ["O", 0.055, 0.1822, 0.583], ["O", 0.9094, 0.62, 0.8917], ["Zn", 0.9859, 0.123, 0.3128], ["Zn", 0.6054, 0.7101, 0.3126], ["O", 0.848, 0.3178, 0.4281], ["Zn", 0.0738, 0.2637, 0.2165], ["Ga", 0.3907, 0.1928, 0.4658], ["O", 0.9782, 0.667, 0.6293], ["O", 0.8917, 0.1522, 0.2477], ["O", 0.7394, 0.6406, 0.3238], ["O", 0.5793, 0.2731, 0.7937], ["O", 0.8043, 0.9358, 0.5578], ["O", 0.2369, 0.2404, 0.2168], ["Zn", 0.5263, 0.0724, 0.8009], ["O", 0.7079, 0.8567, 0.259], ["O", 0.3746, 0.7881, 0.7623], ["O", 0.8872, 0.7171, 0.528], ["O", 0.3952, 0.4259, 0.8383], ["Ga", 0.7444, 0.443, 0.781], ["O", 0.1001, 0.4468, 0.2378], ["Ga", 0.709, 0.0644, 0.7071], ["Ga", 0.1945, 0.1422, 0.5604], ["O", 0.6543, 0.7269, 0.4656], ["O", 0.8879, 0.9173, 0.8482], ["Ga", 0.9822, 0.3871, 0.7492], ["Zn", 0.7389, 0.9166, 0.8127], ["Ga", 0.9729, 0.1906, 0.6424], ["O", 0.1849, 0.9313, 0.2333], ["O", 0.5711, 0.4009, 0.256], ["O", 0.0406, 0.3087, 0.4986], ["Zn", 0.2109, 0.4199, 0.8397], ["O", 0.7651, 0.0877, 0.6357], ["Zn", 0.681, 0.1876, 0.4717], ["O", 0.7121, 0.5789, 0.8134], ["Ga", 0.272, 0.8454, 0.4612], ["O", 0.9661, 0.3513, 0.621], ["Ga", 0.221, 0.1126, 0.2687], ["Ga", 0.7061, 0.0277, 0.2607], ["Zn", 0.1138, 0.6064, 0.6505], ["Zn", 0.5121, 0.2128, 0.7144], ["O", 0.4291, 0.5833, 0.2775], ["O", 0.424, 0.9324, 0.8581], ["O", 0.938, 0.237, 0.3493], ["Ga", 0.2684, 0.5904, 0.2734], ["O", 0.916, 0.4642, 0.7967], ["O", 0.4132, 0.2702, 0.4012], ["Zn", 0.855, 0.8585, 0.7027], ["O", 0.4307, 0.8387, 0.4416], ["Zn", 0.7714, 0.2841, 0.6401], ["Zn", 0.0495, 0.6221, 0.8392], ["O", 0.1254, 0.6862, 0.4297], ["O", 0.2586, 0.7295, 0.2383], ["O", 0.3565, 0.5819, 0.5114], ["Zn", 0.0635, 0.6113, 0.2215], ["O", 0.1819, 0.1296, 0.7894], ["Zn", 0.5596, 0.7193, 0.6359], ["Zn", 0.4413, 0.1435, 0.3588], ["Zn", 0.0844, 0.0156, 0.4344], ["O", 0.402, 0.5152, 0.6305], ["Ga", 0.3343, 0.7084, 0.5519], ["O", 0.1373, 0.5187, 0.7097], ["Zn", 0.4349, 0.497, 0.5549], ["Ga", 0.2806, 0.4883, 0.6885], ["Zn", 0.3622, 0.3126, 0.6543], ["O", 0.9042, 0.6287, 0.2374], ["Ga", 0.8712, 0.6988, 0.3775], ["O", 0.7092, 0.7836, 0.7533], ["Ga", 0.3675, 0.7539, 0.8318], ["O", 0.114, 0.2566, 0.8858], ["O", 0.2568, 0.004, 0.4474], ["Ga", 0.5275, 0.7611, 0.7488], ["O", 0.9482, 0.4981, 0.5243], ["Zn", 0.7386, 0.2332, 0.3586], ["Ga", 0.8705, 0.7369, 0.8477], ["O", 0.3608, 0.2108, 0.5985], ["O", 0.1187, 0.2064, 0.4147], ["O", 0.7546, 0.5177, 0.716], ["O", 0.3332, 0.4873, 0.4132], ["O", 0.3052, 0.2712, 0.5072], ["Ga", 0.9169, 0.1134, 0.5192], ["O", 0.687, 0.6787, 0.8992], ["Zn", 0.3613, 0.9269, 0.2664], ["Ga", 0.7542, 0.8778, 0.4231], ["O", 0.5546, 0.8562, 0.6867], ["Zn", 0.0395, 0.6858, 0.5488], ["O", 0.3589, 0.0213, 0.7533], ["O", 0.0422, 0.7866, 0.815], ["O", 0.0353, 0.9947, 0.2908], ["Zn", 0.1611, 0.9347, 0.77], ["O", 0.432, 0.5709, 0.7325], ["Ga", 0.0346, 0.4152, 0.5555], ["O", 0.0244, 0.7318, 0.3384], ["O", 0.2495, 0.8203, 0.6608], ["Zn", 0.9822, 0.3971, 0.3029], ["O", 0.3451, 0.8607, 0.3412], ["O", 0.7534, 0.1377, 0.5333], ["O", 0.0711, 0.3061, 0.7842], ["Zn", 0.4574, 0.6711, 0.4423], ["Ga", 0.5181, 0.931, 0.3765], ["O", 0.5098, 0.8166, 0.5818], ["H", 0.1799, 0.9304, 0.1963], ["H", 0.8052, 0.8817, 0.256], ["H", 0.5202, 0.9185, 0.1982], ["H", 0.5399, 0.3016, 0.2612], ["H", 0.9567, 0.6635, 0.9235], ["H", 0.6968, 0.6119, 0.9204], ["H", 0.4427, 0.9472, 0.8943], ["H", 0.1466, 0.2621, 0.9204]]}, "structure_after_r2scan": {"lattice_angstrom": [[11.0, 0.0, 0.0], [-5.5, 9.526, 0.0], [0.0, 0.0, 26.034]], "sites_fractional": [["Mo", 0.2347, 0.7546, 0.0625], ["S", 0.8999, 0.4222, 0.004], ["S", 0.9011, 0.4215, 0.1247], ["Mo", 0.4005, 0.0883, 0.0626], ["S", 0.0657, 0.7541, 0.0041], ["S", 0.0692, 0.7547, 0.1233], ["Mo", 0.2352, 0.2558, 0.0636], ["S", 0.8996, 0.9208, 0.0037], ["S", 0.9015, 0.9219, 0.1244], ["Mo", 0.4011, 0.5884, 0.0632], ["S", 0.0664, 0.2553, 0.0045], ["S", 0.0672, 0.2558, 0.1225], ["Mo", 0.5671, 0.9217, 0.0636], ["S", 0.2342, 0.5874, 0.0028], ["S", 0.235, 0.5896, 0.123], ["Mo", 0.5672, 0.4217, 0.0642], ["S", 0.2332, 0.0888, 0.0029], ["S", 0.2354, 0.0896, 0.1226], ["Mo", 0.7341, 0.7551, 0.0644], ["S", 0.4018, 0.4219, 0.0034], ["S", 0.4005, 0.4224, 0.1238], ["Mo", 0.8993, 0.087, 0.0638], ["S", 0.5687, 0.7557, 0.0038], ["S", 0.5661, 0.7546, 0.124], ["Mo", 0.7342, 0.2549, 0.0641], ["S", 0.4018, 0.9217, 0.0026], ["S", 0.3984, 0.9211, 0.1225], ["Mo", 0.9, 0.5874, 0.0648], ["S", 0.5689, 0.2565, 0.0037], ["S", 0.5659, 0.2532, 0.1239], ["Mo", 0.0673, 0.9224, 0.0634], ["S", 0.7355, 0.5884, 0.0057], ["S", 0.7332, 0.5878, 0.1249], ["Mo", 0.0672, 0.4233, 0.0636], ["S", 0.734, 0.0885, 0.0037], ["S", 0.7335, 0.0875, 0.1238], ["Ga", 0.7579, 0.5046, 0.2803], ["O", 0.2339, 0.7856, 0.5305], ["O", 0.9064, 0.0544, 0.7036], ["O", 0.1802, 0.5529, 0.5898], ["Zn", 0.0059, 0.8061, 0.2733], ["O", 0.6728, 0.3693, 0.6223], ["O", 0.3879, 0.1123, 0.2888], ["O", 0.0362, 0.893, 0.7046], ["Zn", 0.3789, 0.2633, 0.7882], ["O", 0.5918, 0.4825, 0.5349], ["Ga", 0.9271, 0.8704, 0.551], ["Ga", 0.6626, 0.9698, 0.5753], ["Ga", 0.0749, 0.1599, 0.7398], ["O", 0.828, 0.0453, 0.4478], ["O", 0.0865, 0.933, 0.5915], ["Ga", 0.9565, 0.2232, 0.4196], ["O", 0.6564, 0.0003, 0.7773], ["O", 0.8065, 0.3859, 0.3107], ["O", 0.2008, 0.577, 0.8511], ["Ga", 0.2839, 0.3165, 0.3787], ["O", 0.6449, 0.0443, 0.3223], ["Zn", 0.9367, 0.5031, 0.4502], ["O", 0.1652, 0.5528, 0.3321], ["Ga", 0.1729, 0.7076, 0.3611], ["O", 0.5265, 0.1913, 0.5039], ["Zn", 0.5463, 0.2974, 0.564], ["O", 0.7981, 0.5614, 0.431], ["Ga", 0.5411, 0.5608, 0.8475], ["O", 0.0357, 0.02, 0.5057], ["Zn", 0.3902, 0.3932, 0.2582], ["Ga", 0.7746, 0.5494, 0.6465], ["O", 0.8101, 0.2507, 0.7133], ["O", 0.5464, 0.9734, 0.2247], ["O", 0.9066, 0.8612, 0.4004], ["O", 0.6032, 0.8077, 0.3746], ["O", 0.5622, 0.1048, 0.4033], ["O", 0.7108, 0.679, 0.6514], ["O", 0.5452, 0.0681, 0.6827], ["Zn", 0.5858, 0.5387, 0.7194], ["Ga", 0.3906, 0.8921, 0.7037], ["Ga", 0.098, 0.8429, 0.6485], ["O", 0.4401, 0.322, 0.7164], ["O", 0.1617, 0.2685, 0.6814], ["Zn", 0.2274, 0.3769, 0.474], ["Ga", 0.7174, 0.6006, 0.4875], ["O", 0.2426, 0.2699, 0.3119], ["Zn", 0.0404, 0.0701, 0.8464], ["O", 0.5198, 0.7164, 0.829], ["O", 0.0467, 0.1681, 0.5819], ["O", 0.9112, 0.6264, 0.8924], ["Zn", 0.9959, 0.1234, 0.3133], ["Zn", 0.6075, 0.703, 0.3126], ["O", 0.8433, 0.3068, 0.4276], ["Zn", 0.0775, 0.2627, 0.2172], ["Ga", 0.3849, 0.1825, 0.4662], ["O", 0.966, 0.6493, 0.6292], ["O", 0.8965, 0.1446, 0.247], ["O", 0.738, 0.6305, 0.3231], ["O", 0.568, 0.2564, 0.7929], ["O", 0.7957, 0.9208, 0.5567], ["O", 0.2406, 0.2381, 0.216], ["Zn", 0.5183, 0.0554, 0.7995], ["O", 0.7139, 0.8509, 0.2596], ["O", 0.3647, 0.7703, 0.7619], ["O", 0.8814, 0.7035, 0.526], ["O", 0.3778, 0.4022, 0.8324], ["Ga", 0.7315, 0.4279, 0.7821], ["O", 0.104, 0.4455, 0.2384], ["Ga", 0.7012, 0.0462, 0.7064], ["Ga", 0.1847, 0.1258, 0.5591], ["O", 0.6482, 0.7137, 0.465], ["O", 0.8749, 0.8929, 0.848], ["Ga", 0.9679, 0.368, 0.7492], ["Zn", 0.7232, 0.8913, 0.812], ["Ga", 0.9618, 0.173, 0.6409], ["O", 0.1861, 0.9278, 0.2315], ["O", 0.5735, 0.3942, 0.2538], ["O", 0.0322, 0.2942, 0.4975], ["Zn", 0.1973, 0.3982, 0.8369], ["O", 0.755, 0.071, 0.6344], ["Zn", 0.6749, 0.1755, 0.4711], ["O", 0.7051, 0.564, 0.8196], ["Ga", 0.2683, 0.8353, 0.4618], ["O", 0.9554, 0.3349, 0.6204], ["Ga", 0.2234, 0.1075, 0.267], ["Ga", 0.7123, 0.0219, 0.262], ["Zn", 0.0986, 0.5863, 0.6505], ["Zn", 0.5079, 0.1973, 0.7126], ["O", 0.4327, 0.5793, 0.276], ["O", 0.4139, 0.9148, 0.857], ["O", 0.9412, 0.2338, 0.3489], ["Ga", 0.273, 0.5878, 0.2733], ["O", 0.9026, 0.4453, 0.7976], ["O", 0.4066, 0.2576, 0.4012], ["Zn", 0.8403, 0.837, 0.7013], ["O", 0.4262, 0.8284, 0.4413], ["Zn", 0.7598, 0.2647, 0.6392], ["Zn", 0.0416, 0.6016, 0.8388], ["O", 0.1205, 0.6781, 0.4294], ["O", 0.2648, 0.7281, 0.2374], ["O", 0.3482, 0.5677, 0.5108], ["Zn", 0.0673, 0.6081, 0.2245], ["O", 0.1666, 0.1068, 0.7867], ["Zn", 0.5471, 0.7005, 0.6339], ["Zn", 0.4337, 0.1297, 0.3588], ["Zn", 0.0794, 0.0026, 0.4334], ["O", 0.3889, 0.4945, 0.6286], ["Ga", 0.3247, 0.6919, 0.5521], ["O", 0.1234, 0.4982, 0.7095], ["Zn", 0.4227, 0.4746, 0.5523], ["Ga", 0.2659, 0.4687, 0.6859], ["Zn", 0.3479, 0.2923, 0.652], ["O", 0.9065, 0.624, 0.2363], ["Ga", 0.8684, 0.6868, 0.3771], ["O", 0.6968, 0.7602, 0.7531], ["Ga", 0.3582, 0.7354, 0.8311], ["O", 0.1048, 0.2342, 0.8853], ["O", 0.2518, 0.9933, 0.4481], ["Ga", 0.5147, 0.7385, 0.7478], ["O", 0.9418, 0.4844, 0.5238], ["Zn", 0.7366, 0.2277, 0.3584], ["Ga", 0.8752, 0.7251, 0.8394], ["O", 0.3496, 0.1883, 0.5973], ["O", 0.1136, 0.1934, 0.4137], ["O", 0.7442, 0.5067, 0.7179], ["O", 0.327, 0.4769, 0.4124], ["O", 0.299, 0.2624, 0.5076], ["Ga", 0.9085, 0.0988, 0.5182], ["O", 0.6031, 0.6026, 0.9131], ["Zn", 0.3663, 0.9254, 0.2658], ["Ga", 0.7493, 0.8648, 0.4225], ["O", 0.5444, 0.8363, 0.6863], ["Zn", 0.0326, 0.6725, 0.5476], ["O", 0.3533, 0.0075, 0.7517], ["O", 0.0407, 0.7651, 0.8085], ["O", 0.0397, 0.9903, 0.2912], ["Zn", 0.156, 0.9188, 0.7652], ["O", 0.4161, 0.5501, 0.7305], ["Ga", 0.0257, 0.3992, 0.5551], ["O", 0.0228, 0.7231, 0.3377], ["O", 0.2374, 0.8018, 0.6613], ["Zn", 0.9869, 0.3964, 0.3051], ["O", 0.3446, 0.8607, 0.3413], ["O", 0.7451, 0.1229, 0.5325], ["O", 0.0525, 0.2815, 0.7838], ["Zn", 0.4515, 0.6595, 0.4421], ["Ga", 0.5174, 0.9237, 0.3766], ["O", 0.5006, 0.8016, 0.5812], ["H", 0.1778, 0.9196, 0.1947], ["H", 0.8121, 0.8776, 0.2583], ["H", 0.5184, 0.8879, 0.2057], ["H", 0.5407, 0.2947, 0.2602], ["H", 0.9673, 0.6836, 0.9208], ["H", 0.6664, 0.5669, 0.9184], ["H", 0.435, 0.9324, 0.8931], ["H", 0.1616, 0.2425, 0.9147]]}, "definitions": "The barrier for holes is the channel's valence edge less the insulator's, and that for electrons is the insulator's conduction edge less the channel's. By our own rule, the glass's valence edge passes over one filled level for every 20 anions, which in oxides usually puts it 0.2 to 0.7 eV under the highest, and with nitrogen can put it further. Its conduction edge passes over up to as many empty levels that are spread over fewer than ten atoms.", "run_times": ["r²SCAN and HSE06 on the channel in our DFT code, 2 runs (3 to 12 atoms): 8 to 30 s each on 16 vCPUs (AMD EPYC, Intel Xeon).", "melt, quench and vibrations of the glass with PET-MAD, 6 runs (135 atoms): 3,164 to 4,138 s each on 4 vCPUs (AMD EPYC).", "r²SCAN relaxation of the glass in our DFT code, 6 runs (135 atoms): 243 to 547 s each on 16 vCPUs (AMD EPYC, Intel Xeon).", "levels of the glass in our DFT code, once with HSE06 and twice with dielectric-dependent PBE0, 6 runs (135 atoms): 527 to 1,126 s each on 16 vCPUs (AMD EPYC, Intel Xeon).", "melt and quench of the film with PET-MAD, 16 runs (156 atoms): 2,494 to 3,147 s each on 4 vCPUs (AMD EPYC, Intel Xeon).", "relaxation of the sheet on the film with PET-MAD and D3, 16 runs (192 atoms): 494 to 1,355 s each on 4 vCPUs (AMD EPYC, Intel Xeon).", "r²SCAN+rVV10 relaxation of the stack in our DFT code, 16 runs (192 atoms): 72 to 145 s each on 16 vCPUs (AMD EPYC, Intel Xeon)."]}